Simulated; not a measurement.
{"property": "how strain changes a hop's barrier", "host": "fcc Ag", "formula": "Ag", "defect": "an interstitial B", "symbol": "B_i", "method": "Plane-wave PAW DFT, in a supercell of 108 sites with 4×4×4 k-points, Methfessel–Paxton smearing of 0.2 eV and the defect's own symmetry, at 0 K and without vibrations, dispersion or spin–orbit coupling. The starts are the lowest form and the highest saddle of the lowest path for long-range travel that a search with elastic bands had found in r²SCAN, without strain and with an older build. PBEsol relaxed the atoms to 0.005 eV/Å without strain, and to 0.01 at each strain of the series. The saddle, to twice those forces, came from a minimum-mode search on 2×2×2 k-points that tested its curvature and order once but not its ends, and was mostly followed by relaxations across that mode and our own Newton steps along it. r²SCAN and RPBE each moved the atoms again, without strain. Each method has its own lattice and elastic constants, and its cutoff's middle is 390 eV in PBEsol, 450 eV in r²SCAN and 390 eV in RPBE. Each relaxed cell was searched for lower electronic states of that symmetry. A strained one starts from the unstrained structure and magnetic order, so another form may come lower under strain. Dipoles come from the stress less the perfect supercell's, averaged over the defect's own symmetry.", "known_error": "This kind missed its check against measurements. The main methods missed five measured migration volumes, all small and four of them in metals, by 93% of their mean size on average, and one in its sign. PBEsol came within 15% on average of ten activation volumes of diffusion in Cu, Ag, Au and Al, but those are mostly the vacancy's formation. Five interstitials' anisotropies at rest in bcc metals came within 4% on average, though four were measured only as one range. No compound or saddle's anisotropy was checked. The k-mesh suits the barrier and the migration volume, in which its error mostly cancels, but is coarse for each state's own relaxation volume and dipole. ", "definitions": "Strain and stress are positive in tension. The conventional cell's a lies along x and its b in the plane of x and y, and tensors are listed as xx, yy, zz, yz, xz and xy. The elastic dipole is minus the formation energy's slope in the strain, with the atoms' chemical potentials fixed. The relaxation volume is that energy's slope in the pressure, where 1 Å³ is 6.24 meV/GPa. It's the crystal's change of volume at a fixed number of sites. An atom's listed neighbours are only its nearest, and may leave out bonds that are over about a tenth longer. The barrier is the saddle's energy over the lowest form's, which needn't lie beside it, and leaves out the defect's formation. The migration dipole is the saddle's less the mean over the lowest form's orientations, and a positive migration volume means that pressure raises the barrier. Under biaxial strain the crystal is a film on the named plane with a free face, and under uniaxial stress a bar along the named direction with free sides, both by linear elasticity. Slopes are for the printed orientation under each equivalent plane or direction. The series takes at each sign the one that lowers the energy most, as if the defect could turn, and does so for the form and the saddle separately, so it gives the easiest copy of this hop, which needn't be enough for long-range travel. The barrier's slopes hold only while a strain splits the lowest form's orientations by less than kT.", "notes": ["In this host even 6×6×6 k-points leave a solute's relaxation volume somewhat uncertain. ", "In RPBE the program doubted the state or energy of the lowest form (carriers_across_gap)."], "host_crystal": {"space_group": "Fm-3m", "a_b_c_Å": {"PBEsol": [4.054, 4.054, 4.054], "r²SCAN": [4.105, 4.105, 4.105], "RPBE": [4.211, 4.211, 4.211]}, "volume_per_atom_Å3": {"PBEsol": 16.65, "r²SCAN": 17.29, "RPBE": 18.67}, "bulk_modulus_GPa": {"PBEsol": 119, "r²SCAN": 103, "RPBE": 74}, "elastic_constants_in_PBEsol_GPa": {"C11": 144, "C12": 106, "C44": 53}}, "lowest_form": {"structure_in_PBEsol": {"point_group_within_0.04_Å": "m-3m", "in_words": "One B lies between the sites, with 6 Ag at 2.15 Å.", "nearest_atoms_Å": ["B 0.00 0.00 0.00", "Ag -2.15 0.00 0.00", "Ag 2.15 0.00 0.00", "Ag 0.00 -2.15 0.00", "Ag 0.00 2.15 0.00", "Ag 0.00 0.00 -2.15", "Ag 0.00 0.00 2.15"]}, "Bader_charges_and_volumes_in_PBEsol": "B +0.11 e and 7.1 Å³", "elastic_dipole_eV": {"PBEsol": [7.8, 7.8, 7.8, 0.0, 0.0, 0.0], "r²SCAN": [7.3, 7.3, 7.3, 0.0, 0.0, 0.0], "RPBE": [5.4, 5.4, 5.4, 0.0, 0.0, 0.0]}, "relaxation_volume_Å3": {"PBEsol": 10.5, "r²SCAN": 11.4, "RPBE": 11.8}}, "saddle": {"structure_in_PBEsol": {"point_group_within_0.04_Å": "mmm", "in_words": "One B lies between the sites, with 2 Ag at 1.99 Å and 4 Ag at 2.36 Å. The host's other largest moves are Ag by 0.57 Å and Ag by 0.57 Å.", "nearest_atoms_Å": ["B 0.00 0.00 0.00", "Ag -1.41 -1.41 0.00", "Ag 1.41 1.41 0.00", "Ag -0.98 0.98 1.90", "Ag -0.98 0.98 -1.90", "Ag 0.98 -0.98 -1.90", "Ag 0.98 -0.98 1.90"]}, "Bader_charges_and_volumes_in_PBEsol": "B +0.13 e and 7.9 Å³", "elastic_dipole_eV": {"PBEsol": [12.2, 12.2, 6.3, 0.0, 0.0, 7.7], "r²SCAN": [11.5, 11.5, 6.0, 0.0, 0.0, 7.2], "RPBE": [9.1, 9.1, 4.0, 0.0, 0.0, 6.1]}, "relaxation_volume_Å3": {"PBEsol": 13.8, "r²SCAN": 15.0, "RPBE": 16.1}}, "hop": {"largest_moves_between_its_ends": "B by (-2.0, 2.0, 0.0) Å", "barrier_eV": {"PBEsol": 0.98, "r²SCAN": 0.87, "RPBE": 0.8}, "migration_dipole_eV": {"PBEsol": [4.4, 4.4, -1.4, 0.0, 0.0, 7.7], "r²SCAN": [4.1, 4.1, -1.3, 0.0, 0.0, 7.2], "RPBE": [3.7, 3.7, -1.4, 0.0, 0.0, 6.1]}, "migration_volume_Å3": {"PBEsol": 3.3, "r²SCAN": 3.6, "RPBE": 4.3}, "slopes_of_the_barrier": {"meV_per_%_of_biaxial_strain": {"(1 1 1), (1 1 -1)": {"PBEsol": 69, "r²SCAN": 66, "RPBE": 52}, "(1 -1 -1), (1 -1 1)": {"PBEsol": -124, "r²SCAN": -117, "RPBE": -99}}, "meV_per_%_of_strain_under_uniaxial_stress": {"[1 0 0], [0 1 0]": {"PBEsol": -32, "r²SCAN": -29, "RPBE": -27}, "[0 0 1]": {"PBEsol": 52, "r²SCAN": 48, "RPBE": 45}}}, "classical_rates_with_an_assumed_prefactor_of_1e13_per_s": {"at_400_°C": {"log10_of_hops_per_s": {"PBEsol": 5.7, "r²SCAN": 6.5, "RPBE": 7.0}, "factor_at_1_GPa_of_pressure": {"PBEsol": 0.7, "r²SCAN": 0.68, "RPBE": 0.63}, "range_of_the_methods_in_decades": 1.3}}}, "agreement_of_the_methods": "Each of the defect's volumes and slopes has 3 methods. Of the 7 that aren't close to zero, they agree on every sign, and their range is a median 15% of the largest size.", "series_in_PBEsol": {"hydrostatic_pressure": {"volume_change_%": [-1.5, 0.0, 1.5], "pressure_GPa": [1.87, 0.0, -1.7], "lowest_form": {"mean_distance_from_B_to_its_6_nearest_Ag_Å": [2.138, 2.146, 2.155]}, "saddle": {"mean_distance_from_B_to_its_2_nearest_Ag_Å": [1.983, 1.992, 2.001]}, "barrier_eV": [1.018, 0.98, 0.944]}, "biaxial_strain_on_(1 1 1)_unless_another_is_named": {"strain_%": [-2.0, -1.0, 0.0, 1.0, 2.0], "stress_GPa": [-4.72, -2.18, 0.0, 1.84, 3.35], "volume_change_per_unit_strain": 1.12, "lowest_form": {"mean_distance_from_B_to_its_6_nearest_Ag_Å": [2.136, 2.141, 2.146, 2.153, 2.161]}, "saddle": {"plane": ["(1 1 1)", "(1 1 1)", null, "(1 -1 -1)", "(1 -1 -1)"], "mean_distance_from_B_to_its_2_nearest_Ag_Å": [1.996, 1.993, 1.992, 2.006, 2.019]}, "barrier_eV": [0.809, 0.902, 0.98, 0.864, 0.764]}, "uniaxial_stress_along_[1 0 0]_unless_another_is_named": {"strain_%": [-1.0, 0.0, 1.0], "stress_GPa": [-0.51, 0.0, 0.56], "volume_change_per_unit_strain": 0.15, "lowest_form": {"mean_distance_from_B_to_its_6_nearest_Ag_Å": [2.146, 2.146, 2.147]}, "saddle": {"direction": ["[0 0 1]", null, "[1 0 0]"], "mean_distance_from_B_to_its_2_nearest_Ag_Å": [1.994, 1.992, 1.995]}, "barrier_eV": [0.925, 0.98, 0.944]}}, "run_times": ["PBEsol relaxation and search for lower states of the perfect supercell, in the DFT code (108 atoms): 141 s on 16 vCPUs (AMD EPYC).", "PBEsol relaxation and search for lower states, in the DFT code (109 atoms): 181 s on 16 vCPUs (AMD EPYC).", "PBEsol relaxations and searches for lower states under strain of the perfect supercell, in the DFT code, 5 runs (108 atoms): 257 to 901 s each on 16 vCPUs (AMD EPYC).", "PBEsol relaxations and searches for lower states under strain, in the DFT code, 3 runs (109 atoms): 378 to 1,674 s each on 16 vCPUs (Intel Xeon).", "PBEsol saddle search, in the DFT code (109 atoms): 724 s on 16 vCPUs (AMD EPYC).", "PBEsol saddle search and search for lower states, in the DFT code (109 atoms): 438 s on 16 vCPUs (AMD EPYC 9755).", "PBEsol saddle searches and searches for lower states under strain, in the DFT code, 3 runs (109 atoms): 1,019 to 4,353 s each on 16 vCPUs (AMD EPYC 9755, Intel Xeon).", "r²SCAN relaxation and search for lower states of the perfect supercell, in the DFT code (108 atoms): 236 s on 16 vCPUs (AMD EPYC).", "r²SCAN relaxation and search for lower states, in the DFT code (109 atoms): 269 s on 16 vCPUs (AMD EPYC).", "r²SCAN saddle search and search for lower states, in the DFT code (109 atoms): 1,050 s on 16 vCPUs (Intel Xeon).", "RPBE relaxation and search for lower states of the perfect supercell, in the DFT code (108 atoms): 69 s on 16 vCPUs (AMD EPYC).", "RPBE relaxation and search for lower states, in the DFT code (109 atoms): 211 s on 16 vCPUs (Intel Xeon).", "RPBE saddle search and search for lower states, in the DFT code (109 atoms): 169 s on 16 vCPUs (AMD EPYC)."]}